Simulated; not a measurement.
{"formula": "KPuN2", "space_group": "R-3m", "property": "Bader charges", "method": {"name": "r²SCAN, with Bader's analysis of the density", "program": "our DFT code", "known_error": "In our tests on over 100 crystals, our DFT code's and VASP's mean charges of an element differed by 0.01 e in the median, and by about 0.3 e at most, in perchlorates, where our DFT code's match a calculation with all the electrons."}, "notes": ["A Bader charge is not an oxidation state: in a salt it's usually smaller, and in an alloy it also counts how the atoms share the space.", "Our own script averages the atoms' charges, and gives any maximum of the density on a bond between two like atoms of a non-metal or metalloid to those atoms.", "Electrons between the atoms, as in an electride, count as an atom's unless the density has a maximum there.", "The values leave out spin–orbit coupling.", "The remaining notes are on the crystal's structure and ground state.", "A partly filled 5f shell has several states in r²SCAN, and a calculation can end in one that is up to 0.1 eV per atom above the lowest, with another gap and another ranking of the magnetic orders. In our tests, r²SCAN's volumes for metals with moments on plutonium ran from 6% too small to 10% too large.", "The ground state's moments on plutonium are the spins alone, without the orbital moments that spin–orbit coupling brings. The real moments on plutonium, and their order, may be quite different, and in many such metals they vanish.", "DFT can miss strong correlation in the 5f bands of plutonium, so the real states at the Fermi level may be quite different.", "The ground state's two gaps alone don't show whether spin–orbit coupling has inverted the bands.", "r²SCAN can give a metal moments that are too large, or that the real one lacks, and can choose the wrong order."], "caution": "The crystal's structure or ground state is in some doubt; see the notes after the results.", "values": {"mean_charges_e": {"K": 0.78, "Pu": 2.1, "N": -1.44}, "mean_basin_volumes_Å3": {"K": 19.4, "Pu": 16.6, "N": 15.8}}, "structure": {"cell": {"a": 3.498, "c": 19.112}, "sites": [["K", "3a", 0, 0, 0], ["Pu", "3b", 0, 0, 0.5], ["N", "6c", 0, 0, 0.2211]], "relaxed_in": "r²SCAN", "starting_structure": "a calculated one, made by putting other elements into a structure from the Materials Project or the Crystallography Open Database and relaxing it with the learned potential PET-OMat"}, "ground_state": {"method": "r²SCAN", "program": "our DFT code", "energy_above_hull_meV_per_atom": 0, "magnetic_order": "ferromagnetic", "kind_of_order_is_decided_in_this_method": false}, "notes_on_the_results": {"notes": ["The remaining notes are on the crystal's structure and ground state.", "The magnetic order is undecided, since the lowest states are too close to rank with confidence."]}, "run_times": {"this_property": ["Our DFT code, r²SCAN single point with Bader charges (4 atoms, 3,200 k-points, spin-polarised): 39 s on 16 vCPUs (Intel Xeon)."]}}